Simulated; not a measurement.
{"formula": "K7O2IBr2", "space_group": "I4/mmm", "property": "electric field gradients and quadrupole couplings", "method": {"name": "r²SCAN+rVV10", "program": "dft", "known_error": "In our tests on 74 crystals, 83 quadrupole couplings of various elements lay typically 10% from the measured ones, and within 25% four times in five, though small ones can be far off."}, "notes": ["The gradients are for atoms at rest. Vzz is the tensor's principal value of largest size. A coupling is the size of eQVzz/h, for the isotope's tabulated quadrupole moment Q (Stone, IAEA, INDC(NDS)-0833, 2021). A site's number counts its element's sites in the structure's order.", "Spin–orbit coupling is left out, which can move the gradients at and beside I. In our tests it moved some heavy elements' by next to nothing, and Bi's in Bi₂Se₃ by over half.", "The remaining notes are on the crystal's structure and ground state.", "The gap in r²SCAN+rVV10 is typically 20 to 30% too narrow, by our tests."], "structure": {"cell": {"a": 5.172, "c": 26.812}, "sites": [["K", "2a", 0, 0, 0], ["K", "4e", 0, 0, 0.1928], ["K", "8g", 0, 0.5, 0.0986], ["O", "4e", 0, 0, 0.0989], ["I", "2b", 0, 0, 0.5], ["Br", "4e", 0, 0, 0.3156]], "relaxed_in": "r²SCAN+rVV10", "starting_structure": "a calculated one from the Alexandria database"}, "values": {"sites": {"K1": {"Vzz_1e21_V_per_m2": -8.09, "asymmetry": 0.0, "isotope": "39K", "quadrupole_coupling_size_MHz": 11.8, "highest_NQR_line_MHz": 5.9}, "K2": {"Vzz_1e21_V_per_m2": -5.5, "asymmetry": 0.0, "isotope": "39K", "quadrupole_coupling_size_MHz": 8.02, "highest_NQR_line_MHz": 4.01}, "K3": {"Vzz_1e21_V_per_m2": -9.07, "asymmetry": 0.05, "isotope": "39K", "quadrupole_coupling_size_MHz": 13.2, "highest_NQR_line_MHz": 6.62}, "O": {"Vzz_1e21_V_per_m2": 0.63, "asymmetry": 0.0, "isotope": "17O", "quadrupole_coupling_size_MHz": 0.388, "highest_NQR_line_MHz": 0.116}, "I": {"Vzz_1e21_V_per_m2": -0.91, "asymmetry": 0.0, "isotope": "127I", "quadrupole_coupling_size_MHz": 15.1, "highest_NQR_line_MHz": 4.54}, "Br": {"Vzz_1e21_V_per_m2": -1.9, "asymmetry": 0.0, "Vzz_axis": "along c (towards a neighbouring K)", "isotope": "79Br", "quadrupole_coupling_size_MHz": 14.2, "highest_NQR_line_MHz": 7.09}}}, "ground_state": {"method": "r²SCAN+rVV10", "program": "dft", "energy_above_hull_meV_per_atom": 2, "magnetic_order": "none"}, "notes_on_the_results": {"notes": ["By Löwdin's projections, Br's p orbital along the axis of Vzz holds 1.92 electrons, and the two across it 1.92 each on average. These counts move charge from anions to cations, so they compare only between sites with like neighbours, and to about 0.03 electron. In our tests an imbalance of under 0.2 electron followed the gradient poorly."]}, "run_times": {"this_property": ["r²SCAN+rVV10 single point with electric field gradients (12 atoms, 100 k-points): 15 s on 4 vCPUs (AMD EPYC).", "r²SCAN+rVV10 single point (12 atoms, 100 k-points): 13 s on 4 vCPUs (AMD EPYC).", "Together these used 1.9 vCPU-minutes."]}}